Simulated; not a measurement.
{"formula": "Y2NiCu", "space_group": "Amm2", "property": "surface energy and work function", "of": {"face": "(0 0 1)", "terminations": ["Y, with Ni at 0.70 Å beneath it as cut", "Y, with Cu at 0.70 Å beneath it as cut"]}, "method": {"name": "r²SCAN on a slab", "program": "dft", "known_error": "In our r²SCAN tests, work functions were 0.2 eV too low on average and up to 0.7 (37 faces of 16 crystals), and five elements' mean surface energies within 21% of measurement; compounds' are untested."}, "notes": ["The slab has no spin, so any moment that Ni would take up at the face is left out.", "The surface stress is rough: in our test on one face of a metal, it went from 0.8 to 1.9 N/m with the mesh and the thickness.", "The cut breaks 24.5 Y–Y (3.66 Å), 6.1 Y–Cu (2.97 Å) and 6.1 Y–Ni (2.97 Å) bonds per nm², for the two new faces together.", "The slab's two sides differ, so its energy and stress are their means, and any pair of numbers is in the order of the terminations.", "The slab is bare and stoichiometric. A learned potential (PET-OMat) chose its cut and starting positions, from which r²SCAN relaxed it, with its middle held. A reconstruction may have been missed, and no other thickness was tried."], "caution": "The crystal's structure or ground state is in some doubt; see the notes after the results.", "structure": {"cell": {"a": 4.345, "b": 3.752, "c": 10.182}, "sites": [["Y", "2a", 0, 0, 0], ["Y", "2b", 0.5, 0, 0.2774], ["Ni", "2a", 0, 0, 0.7085], ["Cu", "2b", 0.5, 0, 0.569]], "relaxed_in": "r²SCAN", "starting_structure": "a guess, made by putting other elements into another crystal's structure, and relaxing or resizing it with learned potentials", "slab": {"atoms": 12, "thickness_A": 15.3, "surface_cell": {"a": 3.75, "b": 4.35, "gamma": 90.0}}}, "values": {"mean_surface_energy_J_per_m2": 0.97, "work_function_eV": [2.98, 2.81], "mean_tensile_surface_stress_averaged_over_directions_N_per_m": 1.1, "outer_atoms_move_out_from_slab_middle_A": [{"Y": -0.02}, {"Y": -0.09}]}, "ground_state": {"method": "r²SCAN", "program": "dft", "energy_above_hull_meV_per_atom": 5, "magnetic_order": "none"}, "notes_on_the_results": {"notes": ["The remaining notes are on the crystal's structure and ground state.", "Learned potentials relaxed some other structures of this formula and put them higher, and DFT didn't calculate them, so one may still be lower."]}, "run_times": {"this_property": ["The learned potential PET-OMat, first guess at the structure, which DFT may not use (4 atoms): 10 s on 4 vCPUs (AMD EPYC).", "The learned potential PET-OMat, screening and relaxations of candidate slabs, 3 runs (at most 112 atoms): from 26 s (1 face) to 2.2 min (12 faces) on 16 vCPUs, summing to 3.1 min.", "r²SCAN relaxation in a fixed cell, 4 runs (cell with vacuum): from 26 s (12 atoms, 90 k-points, 4 steps) to 2.8 min (32 atoms, 36 k-points, 5 steps) on 16 vCPUs (Intel Xeon), summing to 5.1 min.", "r²SCAN single point, 5 runs: from 21 s (16 atoms, 130 k-points, cell with vacuum) to 2.0 min (32 atoms, 65 k-points, cell with vacuum) on 16 vCPUs, summing to 4.9 min.", "r²SCAN single point, 3 runs (4 atoms): from 34 s (15×15×15 k-mesh) to 40 s (2,535 k-points) on 4 vCPUs (AMD EPYC), summing to 1.9 min.", "Together these used 3.6 vCPU-hours.", "These runs were for 4 cuts of its faces together."]}}